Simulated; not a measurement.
{"formula": "ScAl", "space_group": "Pm-3m", "property": "cell", "units": {"volume": "Å³ per atom", "a": "Å"}, "notes": ["A calculated cell leaves out zero-point and thermal expansion, unless its method names them.", "The starting structure is a calculated one from the Materials Project, with 2 atoms in the primitive cell.", "A method without structure_from relaxed the crystal itself. Its time sums all of its runs on this crystal, with any search of magnetic orders. A method with structure_from starts from that ground state, whose runs its time leaves out, and so does one with relaxed_again_from, which then relaxes the crystal by its own method. Runs on elements and free atoms, which many crystals share, are mostly left out too. Machines differ, so like runs' times can differ severalfold. K-points are counted before symmetry."], "calculated": {"learned potentials": [{"method": "MACE-MPA-0 (a learned potential that was trained on PBE), at its own relaxed structure and not DFT's", "program": "UPET 0.3.1; MACE 0.3.16; ASE 3.30", "calculation": "a look by learned potentials", "values": {"volume": 19.55}, "vCPU_hours": 0.49, "longest_run": "The learned potentials MACE-MPA-0, PET-MAD, PET-OMat and PET-OMATPES, relaxation in each (40 atoms): 37 s on 4 vCPUs (AMD EPYC)", "time_is_shared_with": ["PET-MAD", "PET-OMATPES", "PET-OMat"]}, {"method": "PET-MAD (a learned potential that was trained on r²SCAN), at its own relaxed structure and not DFT's", "program": "UPET 0.3.1; MACE 0.3.16; ASE 3.30", "calculation": "a look by learned potentials", "values": {"volume": 19.19}, "vCPU_hours": 0.49, "longest_run": "The learned potentials MACE-MPA-0, PET-MAD, PET-OMat and PET-OMATPES, relaxation in each (40 atoms): 37 s on 4 vCPUs (AMD EPYC)", "time_is_shared_with": ["PET-OMATPES", "PET-OMat", "MACE-MPA-0"]}, {"method": "PET-OMat (a learned potential that was trained on PBE), at its own relaxed structure and not DFT's", "program": "UPET 0.3.1; MACE 0.3.16; ASE 3.30", "calculation": "a look by learned potentials", "values": {"volume": 19.32}, "vCPU_hours": 0.49, "longest_run": "The learned potentials MACE-MPA-0, PET-MAD, PET-OMat and PET-OMATPES, relaxation in each (40 atoms): 37 s on 4 vCPUs (AMD EPYC)", "time_is_shared_with": ["PET-MAD", "PET-OMATPES", "MACE-MPA-0"]}, {"method": "PET-OMATPES (a learned potential that was trained on r²SCAN), at its own relaxed structure and not DFT's", "program": "UPET 0.3.1; MACE 0.3.16; ASE 3.30", "calculation": "a look by learned potentials", "values": {"volume": 19.14}, "vCPU_hours": 0.49, "longest_run": "The learned potentials MACE-MPA-0, PET-MAD, PET-OMat and PET-OMATPES, relaxation in each (40 atoms): 37 s on 4 vCPUs (AMD EPYC)", "time_is_shared_with": ["PET-MAD", "PET-OMat", "MACE-MPA-0"]}], "the local density approximation": [{"method": "LDA", "program": "our DFT code", "values": {"volume": 18.09, "a": 3.307}, "vCPU_hours": 0.029, "longest_run": "Our DFT code, LDA relaxation (2 atoms, 2,916 k-points, 5 steps): 6 s on 4 vCPUs (AMD EPYC)"}], "GGAs": [{"method": "AM05", "program": "VASP 6.6.1", "values": {"volume": 18.73, "a": 3.346}}, {"method": "BLYP", "program": "our DFT code", "values": {"volume": 19.9, "a": 3.414}, "vCPU_hours": 0.028, "longest_run": "Our DFT code, BLYP relaxation (2 atoms, 2,916 k-points, 4 steps): 5 s on 4 vCPUs (AMD EPYC)"}, {"method": "PBE", "program": "VASP 6.6.1", "values": {"volume": 19.29, "a": 3.379}}, {"method": "PBE", "program": "our DFT code", "values": {"volume": 19.29, "a": 3.379}, "vCPU_hours": 0.029, "longest_run": "Our DFT code, PBE relaxation (2 atoms, 5,488 k-points, 4 steps): 6 s on 4 vCPUs (AMD EPYC)"}, {"method": "PBEsol", "program": "our DFT code", "values": {"volume": 18.71, "a": 3.345}, "vCPU_hours": 0.027, "longest_run": "Our DFT code, PBEsol relaxation (2 atoms, 2,916 k-points, 5 steps): 5 s on 4 vCPUs (AMD EPYC)"}, {"method": "PBEsol", "program": "VASP 6.6.1", "values": {"volume": 18.72, "a": 3.346}}, {"method": "revPBE", "program": "our DFT code", "values": {"volume": 19.69, "a": 3.402}, "vCPU_hours": 0.05, "longest_run": "Our DFT code, revPBE relaxation (2 atoms, 2,916 k-points, 5 steps): 5 s on 4 vCPUs (AMD EPYC)"}, {"method": "RPBE", "program": "our DFT code", "values": {"volume": 19.83, "a": 3.41}, "vCPU_hours": 0.05, "longest_run": "Our DFT code, RPBE relaxation (2 atoms, 2,916 k-points, 5 steps): 5 s on 4 vCPUs (AMD EPYC)"}], "GGAs with dispersion forces": [{"method": "BEEF-vdW", "program": "VASP 6.6.1", "values": {"volume": 19.14, "a": 3.37}}, {"method": "optB86b-vdW", "program": "VASP 6.6.1", "values": {"volume": 18.96, "a": 3.359}}, {"method": "optB88-vdW", "program": "VASP 6.6.1", "values": {"volume": 19.12, "a": 3.369}}, {"method": "PBE+D3", "program": "our DFT code", "values": {"volume": 18.47, "a": 3.331}, "vCPU_hours": 0.029, "longest_run": "Our DFT code, PBE+D3 relaxation (2 atoms, 5,488 k-points, 4 steps): 6 s on 4 vCPUs (AMD EPYC)"}, {"method": "rev-vdW-DF2", "program": "VASP 6.6.1", "values": {"volume": 18.98, "a": 3.361}}, {"method": "revPBE+D3", "program": "our DFT code", "values": {"volume": 18.13, "a": 3.31}, "vCPU_hours": 0.031, "longest_run": "Our DFT code, revPBE+D3 relaxation (2 atoms, 2,916 k-points, 5 steps): 6 s on 4 vCPUs (AMD EPYC)"}, {"method": "rVV10", "program": "VASP 6.6.1", "values": {"volume": 19.13, "a": 3.37}}, {"method": "vdW-DF-cx", "program": "VASP 6.6.1", "values": {"volume": 18.86, "a": 3.354}}, {"method": "vdW-DF2", "program": "VASP 6.6.1", "values": {"volume": 19.76, "a": 3.406}}, {"method": "vdW-DF3-opt2", "program": "VASP 6.6.1", "values": {"volume": 18.89, "a": 3.355}}], "meta-GGAs": [{"method": "LAK", "program": "VASP 6.6.1", "values": {"volume": 19.34, "a": 3.382}}, {"method": "MS2", "program": "VASP 6.6.1", "values": {"volume": 18.83, "a": 3.352}}, {"method": "revTPSS", "program": "VASP 6.6.1", "values": {"volume": 18.87, "a": 3.354}}, {"method": "r²SCAN", "program": "our DFT code", "values": {"volume": 19.14, "a": 3.37}, "vCPU_hours": 0.076, "longest_run": "Our DFT code, r²SCAN relaxation (2 atoms, 2,916 k-points, spin-polarised, 4 steps): 9 s on 4 vCPUs (Intel Xeon 6975P-C)"}, {"method": "r²SCAN", "program": "VASP 6.6.1", "values": {"volume": 19.12, "a": 3.369}}, {"method": "r²SCAN", "program": "ABINIT 10.8.3", "values": {"volume": 19.17, "a": 3.372}}, {"method": "r²SCAN+D3", "program": "our DFT code", "values": {"volume": 18.77, "a": 3.348}, "vCPU_hours": 0.068, "longest_run": "Our DFT code, r²SCAN+D3 relaxation (2 atoms, 2,916 k-points, spin-polarised, 4 steps): 9 s on 4 vCPUs (AMD EPYC)"}, {"method": "r²SCAN+D4", "program": "our DFT code", "values": {"volume": 18.94, "a": 3.358}, "vCPU_hours": 0.058, "longest_run": "Our DFT code, r²SCAN+D4 relaxation (2 atoms, 2,916 k-points, spin-polarised, 4 steps): 7 s on 4 vCPUs (AMD EPYC)"}, {"method": "r²SCAN+rVV10", "program": "our DFT code", "values": {"volume": 19.02, "a": 3.363}, "vCPU_hours": 0.064, "longest_run": "Our DFT code, r²SCAN+rVV10 relaxation (2 atoms, 2,916 k-points, spin-polarised, 4 steps): 7 s on 4 vCPUs (AMD EPYC)"}, {"method": "SCAN", "program": "VASP 6.6.1", "values": {"volume": 18.98, "a": 3.361}}], "hybrid functionals": [{"method": "B3LYP", "program": "our DFT code", "values": {"volume": 19.34, "a": 3.382}, "vCPU_hours": 0.32, "longest_run": "Our DFT code, B3LYP relaxation (2 atoms, 1,024 k-points, 4 steps): 53 s on 16 vCPUs (AMD EPYC)"}, {"method": "HSE06", "program": "our DFT code", "values": {"volume": 19.07, "a": 3.366}, "vCPU_hours": 0.33, "longest_run": "Our DFT code, HSE06 relaxation (2 atoms, 1,024 k-points, 4 steps): 57 s on 16 vCPUs (AMD EPYC)"}, {"method": "HSE06", "program": "VASP 6.6.1", "values": {"volume": 19.08, "a": 3.367}}, {"method": "HSE06+D3", "program": "our DFT code", "values": {"volume": 18.03, "a": 3.304}, "vCPU_hours": 0.6, "longest_run": "Our DFT code, HSE06+D3 relaxation (2 atoms, 1,024 k-points, 5 steps): 2.0 min on 16 vCPUs (Intel Xeon)"}, {"method": "HSEsol", "program": "our DFT code", "values": {"volume": 18.66, "a": 3.342}, "vCPU_hours": 0.42, "longest_run": "Our DFT code, HSEsol relaxation (2 atoms, 1,024 k-points, 4 steps): 76 s on 16 vCPUs (AMD EPYC)"}, {"method": "PBE0", "program": "our DFT code", "values": {"volume": 18.97, "a": 3.36}, "vCPU_hours": 0.38, "longest_run": "Our DFT code, PBE0 relaxation (2 atoms, 1,024 k-points, 4 steps): 68 s on 16 vCPUs (Intel Xeon)"}, {"method": "r²SCAN0", "program": "our DFT code", "values": {"volume": 18.96, "a": 3.36}, "vCPU_hours": 0.45, "longest_run": "Our DFT code, r²SCAN0 relaxation (2 atoms, 1,024 k-points, 4 steps): 82 s on 16 vCPUs (AMD EPYC)"}, {"method": "r²SCANh", "program": "our DFT code", "values": {"volume": 19.05, "a": 3.365}, "vCPU_hours": 0.53, "longest_run": "Our DFT code, r²SCANh relaxation (2 atoms, 1,024 k-points, 4 steps): 1.7 min on 16 vCPUs (Intel Xeon)"}]}, "without_a_value": [{"methods": ["r²SCAN-L in VASP"], "why": "Our set-up doesn't run it."}, {"methods": ["OFR2 in VASP"], "why": "Our set-up doesn't run it."}]}